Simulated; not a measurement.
{"formula": "BaSrS2", "space_group": "P4/nmm", "property": "band gap", "method": {"name": "HSE06, without phonons or spin–orbit coupling, but for the values that name the coupling", "program": "dft", "known_error": "In our tests on 150 semiconductors to which it gave 1 to 4 eV, HSE06 missed the measured gap by 0.3 eV on average, and was up to about 1 eV too narrow in ionic ones."}, "caution": "The crystal's structure or ground state is in some doubt; see the notes after the results.", "structure": {"origin_choice": 2, "cell": {"a": 4.404, "c": 12.399}, "sites": [["Ba", "2c", 0.25, 0.25, 0.1291], ["Sr", "2c", 0.25, 0.25, 0.6209], ["S", "2c", 0.25, 0.25, 0.3815], ["S", "2c", 0.25, 0.25, 0.8672]], "relaxed_in": "r²SCAN+rVV10", "starting_structure": "a calculated one from the Open Quantum Materials Database"}, "values": {"band_gap_eV": 3.17, "gap_type": "direct", "valence_top_at": "Γ", "conduction_bottom_at": "Γ", "least_direct_gap_eV": 3.17, "band_gap_with_spin_orbit_eV": 3.13}, "ground_state": {"method": "r²SCAN+rVV10", "program": "dft", "energy_above_hull_meV_per_atom": 25, "band_gap_eV": 2.57, "magnetic_order": "none"}, "notes_on_the_results": {"notes": ["The gap with spin–orbit coupling is HSE06's, less the 0.04 eV that the coupling takes from the gap in r²SCAN on this structure.", "The remaining notes are on the crystal's structure and ground state.", "Another structure of this formula, one from Alexandria in space group R-3m, lies 12 meV per atom below the crystal."]}, "run_times": {"this_property": ["HSE06 single point with band energies (8 atoms, 36 k-points, bands at 2 k-points): 14 s on 16 vCPUs (AMD EPYC).", "r²SCAN single point, 2 runs (8 atoms): 5 s (36 k-points) and 11 s (144 k-points) on 4 vCPUs (AMD EPYC).", "r²SCAN single point with band energies, 3 runs (8 atoms, 36 k-points): from 7 s (bands at 5 k-points) to 10 s (bands at 40 k-points) on 4 vCPUs (AMD EPYC), summing to 25 s.", "r²SCAN+SOC single point with band energies (8 atoms, 36 k-points, with a search for the band edges over many further k-points): 12 s on 16 vCPUs (AMD EPYC).", "Together these used 9.7 vCPU-minutes.", "Of these, the runs added for a study of the band edges with spin–orbit coupling (methods run: r²SCAN, r²SCAN+SOC) used 5.9 vCPU-minutes.", "A calculation may also rest on runs that weren't added for it."]}}